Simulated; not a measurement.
{"formula": "Mg5GaSn6", "space_group": "Cmmm", "property": "electric field gradients and quadrupole couplings", "method": {"name": "r²SCAN", "program": "dft", "known_error": "In our tests on 74 crystals, 83 quadrupole couplings of various elements lay typically 10% from the measured ones, and within 25% four times in five, though small ones can be far off."}, "notes": ["Spin–orbit coupling is left out, which can move the gradients at and beside Sn. In our tests it moved some heavy elements' by next to nothing, and Bi's in Bi₂Se₃ by over half.", "The remaining notes are on the crystal's structure and ground state.", "r²SCAN puts grey tin, the reference for Sn, about 0.1 eV per atom too far below white tin, the metal (against the real difference in Mehl et al., arXiv:2010.07168). So a metal's formation energy can be about 0.1 eV too high for each Sn atom, as our fit to measured intermetallics also finds, with a wide scatter. That changes its energy above the hull only where elemental Sn is a competing phase."], "caution": "Some of these results are doubtful; see the notes after them.", "values": {"sites": null}, "structure": {"cell": {"a": 4.666, "b": 13.868, "c": 8.669}, "sites": [["Mg", "2a", 0, 0, 0], ["Mg", "4i", 0, 0.3321, 0], ["Mg", "4j", 0, 0.3394, 0.5], ["Ga", "2d", 0, 0, 0.5], ["Sn", "4l", 0, 0.5, 0.244], ["Sn", "8n", 0, 0.1668, 0.2495]], "relaxed_in": "r²SCAN", "starting_structure": "a calculated one from the Alexandria database"}, "ground_state": {"method": "r²SCAN", "program": "dft", "energy_above_hull_meV_per_atom": 139, "magnetic_order": "none"}, "notes_on_the_results": {"notes": ["The gradients are for atoms at rest. Vzz is the tensor's principal value of largest size, in 10²¹ V/m², and η its asymmetry. C_Q is the size of eQVzz/h, for ⁶⁹Ga, which has spin 3/2 and Q = +171 mb (Stone, IAEA, INDC(NDS)-0833, 2021). A site's number counts its element's sites in the structure's order. None is given as a value, since a gradient at Ga didn't settle.", "The gradient at Ga didn't settle, since its Vzz of about +0.86 changes by 0.25 on a coarser mesh of k-points.", "Vzz at other sites: Mg1 +0.20, Mg2 −0.10, Mg3 −0.17, Sn1 −8.80, Sn2 −9.54.", "At another element's site that isn't called unsure, a coarser mesh of k-points may change the gradient by up to a quarter, or by 0.04 × 10²¹ V/m² where it is small."]}, "run_times": {"this_property": ["r²SCAN single point with electric field gradients, 2 runs (12 atoms): 9 s (324 k-points) and 18 s (750 k-points) on 16 vCPUs (AMD EPYC)."]}}